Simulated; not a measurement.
{"material": "amorphous HfO₂ on GaP", "family": "amorphous insulators on silicon, germanium and other cubic channels", "design": {"channel": "GaP", "host": "Hf", "guest": null, "share": 0.5, "nitrogen": 0}, "what": "band alignment of amorphous HfO₂ and GaP(001), as the mean of 10 stacks", "method": "A stack is periodic, with two abrupt interfaces on GaP(001), and has no native oxide, interlayer, hydrogen or fixed charge. Both of the channel's faces end in Ga. The insulator has just enough extra anions to take the electrons of the faces' cut bonds. The insulator was melted and quenched between the faces by the learned potential PET-MAD, with every mass set to 25 u, under restraints that keep the channel whole, its back bonds free of anions, the anions apart and the film unpolarised. Then r²SCAN relaxed it for up to about eight steps at one k-point, with the channel's inner planes held, and lined up the two sides by the potentials at their atoms. The insulator's edges are medians over 6 cells of the glass alone, which PET-MAD quenched and r²SCAN relaxed. They are from PBE0 with 1/ε∞ of exact exchange, in one snapshot of PET-MAD's zero-point and 300 K vibrations. The channel's edges are HSE06's at r²SCAN's lattice, with the valence edge raised as spin–orbit coupling raises r²SCAN's. The code is our DFT code, but for the channel's lattice and spin–orbit shift and the glass's ε∞, which are VASP's. The optical permittivity is from r²SCAN in VASP.", "check_against_measurements": {"summary": "This method failed its check, against internal photoemission from one group on 12 channels and photoemission from seven groups on silicon. Between channels, a change in the insulator's conduction edge over the channel's valence edge was 0.68 eV off (root mean square), where 0.5 was allowed and predicting no change gives 0.70. A change of insulator was 0.69 eV off for electrons, against 0.64, and 0.87 for holes, against 0.92. Without silica, both were about twice as far off as predicting no change. Against internal photoemission, the conduction edges of insulators other than silica lay 0.5 eV too low on silicon, on average, and 0.5 eV too high on germanium. Barriers for holes were 0.7 eV too high on average, and Al₂O₃'s and HfO₂'s on silicon 0.9 to 2.3 eV too high. Nine of the alloy channels weren't compared, SiGe among them. The channel's gap, which the barrier for electrons subtracts, is unchecked, as are the density, the permittivity and the bonds.", "properties": {}}, "caveats": ["The potential feels no long-range field, and it sets where the ions near the interface end up, and so the interface's dipole. Melting eight pairs again in r²SCAN moved their mean barriers by up to 0.7 eV, and the standard errors leave that out.", "A stack has a gap if r²SCAN gives it over 0.3 eV at its one k-point. The others are averaged in, and the mean is unsound if they are the majority.", "By our own rule, a cell is partly crystallised if its cations' strongest Bragg peak is over half a perfect crystal's. Glassy ones have 0.15 to 0.4 of it, and some lie between.", "The hybrid's gaps of these glasses can miss those of real films by about 2 eV either way. Silica's is 9.9 eV against a measured 8.9 (Afanas'ev and Stesmans, 2000)."], "percent_of_stacks_with_a_gap": 100.0, "channel_gap_ev": 2.237, "values": {"electron_barrier_ev": 1.672, "hole_barrier_ev": 2.322, "insulator_gap_ev": 6.231, "density_g_cm3": 8.912, "optical_permittivity": 4.128}, "standard_errors_of_sampling": {"electron_barrier_ev": 0.072, "hole_barrier_ev": 0.1, "insulator_gap_ev": 0.142, "density_g_cm3": 0.178, "optical_permittivity": 0.071}, "standard_deviation_between_stacks_ev": 0.137, "with_the_glass_edges_from": {"r2scan": {"electron_barrier_ev": 1.018, "hole_barrier_ev": 1.396}, "hse06": {"electron_barrier_ev": 1.423, "hole_barrier_ev": 2.101}, "dielectric_dependent_pbe0_at_rest": {"electron_barrier_ev": 1.778, "hole_barrier_ev": 2.41}}, "partly_crystallised_but_counted_with_the_rest": {"stacks": "1 of 10", "cells_of_the_glass": "0 of 6"}, "definitions": "The barrier for holes is the channel's valence edge less the insulator's, and that for electrons is the insulator's conduction edge less the channel's. By our own rule, the glass's valence edge passes over one filled level for every 20 anions, which in oxides usually puts it 0.2 to 0.7 eV under the highest, and with nitrogen can put it further. Its conduction edge passes over up to as many empty levels that are spread over fewer than ten atoms.", "run_times": ["r²SCAN and HSE06 on the channel's crystal in our DFT code (8 atoms): 15 s on 16 vCPUs (AMD EPYC).", "melt, quench and vibrations of the glass with PET-MAD, 6 runs (99 atoms): 858 to 1,550 s each on 4 vCPUs (AMD EPYC, Intel Xeon).", "r²SCAN relaxation of the glass in our DFT code, 6 runs (99 atoms): 121 to 575 s each on 16 vCPUs (AMD EPYC, Intel Xeon).", "levels of the glass in our DFT code, once with HSE06 and twice with dielectric-dependent PBE0, 6 runs (99 atoms): 457 to 883 s each on 16 vCPUs (AMD EPYC, Intel Xeon).", "melt and quench of the insulator on the channel with PET-MAD, 10 runs (214 atoms): 559 to 2,230 s each on 16 vCPUs (AMD EPYC, Intel Xeon).", "r²SCAN relaxation of the stack in our DFT code, 10 runs (214 atoms): 321 to 572 s each on 16 vCPUs (AMD EPYC, Intel Xeon)."]}